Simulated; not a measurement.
{"formula": "TaNb2Fe5B2", "space_group": "P4/mbm", "property": "electric field gradients and quadrupole couplings", "method": {"name": "r²SCAN", "program": "dft", "known_error": "In our tests on 74 crystals, none a known magnet or with a U, 83 quadrupole couplings lay typically 10% from the measured ones, but small ones can be far off, and in four salts with nearly degenerate d orbitals Fe's Mössbauer splittings were mostly 1.6 to 3 times too large."}, "notes": ["The gradients are for atoms at rest. Vzz is the tensor's principal value of largest size. A coupling is the size of eQVzz/h, for the isotope's tabulated quadrupole moment Q (Stone, IAEA, INDC(NDS)-0833, 2021). A site's number counts its element's sites in the structure's order.", "Spin–orbit coupling is left out, which can move the gradients at and beside Ta. In our tests it moved some heavy elements' by next to nothing, and Bi's in Bi₂Se₃ by over half.", "The remaining notes are on the crystal's structure and ground state.", "r²SCAN puts the magnetic metals Cr, Fe and Co too low in energy beside many of their compounds, so one that has been made can seem unstable, most of all where that element is among its competing phases.", "r²SCAN can give a metal moments that are too large, or that the real one lacks, and can choose the wrong order."], "caution": "Some of these results are doubtful; see the notes after them.", "structure": {"cell": {"a": 8.72, "c": 3.014}, "sites": [["Ta", "2a", 0, 0, 0], ["Nb", "4g", 0.1752, 0.6752, 0], ["Fe", "2c", 0, 0.5, 0.5], ["Fe", "8j", 0.0696, 0.2224, 0.5], ["B", "4g", 0.3815, 0.8815, 0]], "relaxed_in": "r²SCAN", "starting_structure": "a calculated one from the Alexandria database"}, "values": {"sites": {"Ta": {"Vzz_1e21_V_per_m2": -7.23, "asymmetry": 0.0, "isotope": "181Ta", "quadrupole_coupling_size_MHz": 555, "highest_NQR_line_MHz": 119}, "Nb": {"Vzz_1e21_V_per_m2": 1.79, "asymmetry": 0.14, "isotope": "93Nb", "quadrupole_coupling_size_MHz": 13.9, "highest_NQR_line_MHz": 2.31}, "Fe1": {"Vzz_1e21_V_per_m2": 3.09, "asymmetry": 0.83}, "Fe2": {"Vzz_1e21_V_per_m2": -1.97, "asymmetry": 0.87}, "B": {"Vzz_1e21_V_per_m2": -0.28, "asymmetry": 0.24, "Vzz_axis": "along c", "isotope": "11B", "quadrupole_coupling_size_MHz": 0.276, "highest_NQR_line_MHz": 0.139}}}, "ground_state": {"method": "r²SCAN", "program": "dft", "energy_above_hull_meV_per_atom": 154, "magnetic_order": "ferrimagnetic", "kind_of_order_is_decided_in_this_method": false}, "notes_on_the_results": {"notes": ["By Löwdin's projections, B's p orbital along the axis of Vzz holds 0.94 electrons, and the two across it 0.95 each on average. These counts move charge from anions to cations, so they compare only between sites with like neighbours, and to about 0.03 electron. In our tests an imbalance of under 0.2 electron followed the gradient poorly.", "At Ta, Nb, Fe1 and Fe2, a coarser mesh of k-points may change the gradient by up to a quarter, or by 0.04 × 10²¹ V/m² where it is small.", "The gradients are those of the magnetic state, whose order, uneven filling of the orbitals or slight distortion can give a site a gradient or an asymmetry that the structure's symmetry forbids. Where it makes a site's atoms differ, the largest is given. Vzz runs from −7.23 to −5.79 at Ta. An NQR line leaves out the hyperfine field of that order, which would split it.", "Where the asymmetry is near 1, Vzz's sign and axis say little.", "The remaining notes are on the crystal's structure and ground state.", "The magnetic order is undecided, since the lowest states are too close to rank with confidence."]}, "run_times": {"this_property": ["r²SCAN single point with electric field gradients, 2 runs (20 atoms, spin-polarised): 1.8 min (352 k-points) and 3.5 min (832 k-points) on 16 vCPUs (Intel Xeon).", "r²SCAN single point (20 atoms, 352 k-points, spin-polarised): 2.2 min on 16 vCPUs (Intel Xeon).", "Together these used 2.0 vCPU-hours."]}}